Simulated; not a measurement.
{"series": "Core levels after adsorption of tBuOH on bare silicides and aluminides", "what_changes": "the compound", "about": "These values are gathered from the members' own records, and the series may have further members that aren't given here. A pair of members is compared in the methods that have both. The methods disagree on it if two put it in opposite orders, each by more than any stated margin, and it's otherwise too close to tell if one is within that margin. Signs are counted likewise. A percentage is null where the mean size is within the margin. Agreement between methods doesn't show that they're right.", "quantities": [{"quantity": "O 1s binding energy from the Fermi level, in eV", "methods_and_checks": ["Plane-wave PAW DFT in VASP 6.6.1, as the difference of total energies with and without a core hole, corrected on a surface for the hole's periodic images. Each functional takes the same structure, which r²SCAN+rVV10 in our DFT code relaxed, mostly from a learned potential's proposal. Each element's binding energies are tied to one measured line, so the functionals' agreement on their size shows little, and it's their changes between members that test them. The runs have a frozen core, and on our test molecules r²SCAN's 2p shifts of Al, Si, P and S were on average 6 to 7% larger than all-electron PySCF's, by up to 0.6 eV, and some metals' were off by as large a share or more. A small shift whose initial- and final-state parts nearly cancel can be off by a larger one. A member with unlike atoms of an element gives the sort that its note names. Unless the quantity names an element, that atom can be of another element from one member to the next, as the one that binds comes first. Outside metals each face has its own zero, its vacuum level, so a change of binding energy between faces includes that of their potentials, and spectra wouldn't show it as it stands. Members can differ in their site and coverage, and their own records have the known errors."], "members": [{"member": "bare CoSi₂(111), ending in a Si–Co–Si trilayer", "note": "1s of O in tBuOH, bonded to H and C, and to Si of the surface; its sort is unchecked against measurements", "r²SCAN": 533.44, "RPBE": 533.41, "PBEsol": 533.47}, {"member": "bare NiSi(010), in the setting Pnma, whose b is the shortest axis", "note": "1s of O in tBuOH, bonded to H and C, and to Si of the surface; its sort is unchecked against measurements", "r²SCAN": 533.67, "RPBE": 533.62, "PBEsol": 533.68}], "agreement": {"margin": 0.1, "all methods": {"on_each_member's_sign": {"agree": 2, "disagree": 0}, "on_each_pair's_order": {"agree": 1, "disagree": 0}}, "RPBE against r²SCAN": {"on_each_member's_sign": {"agree": 2, "disagree": 0}, "on_each_pair's_order": {"agree": 1, "disagree": 0}, "mean_difference": -0.04, "mean_absolute_difference_as_percent_of_the_mean_size": 0.0, "mean_absolute_difference_in_changes_between_members_as_percent_of_their_mean_size": 8.7}, "PBEsol against r²SCAN": {"on_each_member's_sign": {"agree": 2, "disagree": 0}, "on_each_pair's_order": {"agree": 1, "disagree": 0}, "mean_difference": 0.02, "mean_absolute_difference_as_percent_of_the_mean_size": 0.0, "mean_absolute_difference_in_changes_between_members_as_percent_of_their_mean_size": 8.7}}}, {"quantity": "shift from free tBuOH's O bonded to H and C, in eV", "methods_and_checks": ["Plane-wave PAW DFT in VASP 6.6.1, as the difference of total energies with and without a core hole, corrected on a surface for the hole's periodic images. Each functional takes the same structure, which r²SCAN+rVV10 in our DFT code relaxed, mostly from a learned potential's proposal. Each element's binding energies are tied to one measured line, so the functionals' agreement on their size shows little, and it's their changes between members that test them. The runs have a frozen core, and on our test molecules r²SCAN's 2p shifts of Al, Si, P and S were on average 6 to 7% larger than all-electron PySCF's, by up to 0.6 eV, and some metals' were off by as large a share or more. A small shift whose initial- and final-state parts nearly cancel can be off by a larger one. A member with unlike atoms of an element gives the sort that its note names. Unless the quantity names an element, that atom can be of another element from one member to the next, as the one that binds comes first. Outside metals each face has its own zero, its vacuum level, so a change of binding energy between faces includes that of their potentials, and spectra wouldn't show it as it stands. Members can differ in their site and coverage, and their own records have the known errors."], "members": [{"member": "bare CoSi₂(111), ending in a Si–Co–Si trilayer", "note": "1s of O in tBuOH, bonded to H and C, and to Si of the surface; counted from free tBuOH's O bonded to H and C; its sort is unchecked against measurements", "r²SCAN": 0.45, "RPBE": 0.24, "PBEsol": 0.33}, {"member": "bare NiSi(010), in the setting Pnma, whose b is the shortest axis", "note": "1s of O in tBuOH, bonded to H and C, and to Si of the surface; counted from free tBuOH's O bonded to H and C; its sort is unchecked against measurements", "r²SCAN": 0.12, "RPBE": -0.07, "PBEsol": 0.07}], "agreement": {"margin": 0.1, "all methods": {"on_each_member's_sign": {"agree": 1, "disagree": 0, "too_close_to_tell": 1}, "on_each_pair's_order": {"agree": 1, "disagree": 0}}, "RPBE against r²SCAN": {"on_each_member's_sign": {"agree": 1, "disagree": 0, "too_close_to_tell": 1}, "on_each_pair's_order": {"agree": 1, "disagree": 0}, "mean_difference": -0.2, "mean_absolute_difference_as_percent_of_the_mean_size": 70.2, "mean_absolute_difference_in_changes_between_members_as_percent_of_their_mean_size": 6.1}, "PBEsol against r²SCAN": {"on_each_member's_sign": {"agree": 1, "disagree": 0, "too_close_to_tell": 1}, "on_each_pair's_order": {"agree": 1, "disagree": 0}, "mean_difference": -0.085, "mean_absolute_difference_as_percent_of_the_mean_size": 29.8, "mean_absolute_difference_in_changes_between_members_as_percent_of_their_mean_size": 21.2}}}, {"quantity": "C 1s binding energy from the Fermi level, in eV", "methods_and_checks": ["Plane-wave PAW DFT in VASP 6.6.1, as the difference of total energies with and without a core hole, corrected on a surface for the hole's periodic images. Each functional takes the same structure, which r²SCAN+rVV10 in our DFT code relaxed, mostly from a learned potential's proposal. Each element's binding energies are tied to one measured line, so the functionals' agreement on their size shows little, and it's their changes between members that test them. The runs have a frozen core, and on our test molecules r²SCAN's 2p shifts of Al, Si, P and S were on average 6 to 7% larger than all-electron PySCF's, by up to 0.6 eV, and some metals' were off by as large a share or more. A small shift whose initial- and final-state parts nearly cancel can be off by a larger one. A member with unlike atoms of an element gives the sort that its note names. Unless the quantity names an element, that atom can be of another element from one member to the next, as the one that binds comes first. Outside metals each face has its own zero, its vacuum level, so a change of binding energy between faces includes that of their potentials, and spectra wouldn't show it as it stands. Members can differ in their site and coverage, and their own records have the known errors."], "members": [{"member": "bare CoSi₂(111), ending in a Si–Co–Si trilayer", "note": "1s of C in tBuOH, bonded to 3 C and O; its sort is unchecked against measurements", "r²SCAN": 286.97, "RPBE": 286.9, "PBEsol": 286.98}, {"member": "bare NiSi(010), in the setting Pnma, whose b is the shortest axis", "note": "1s of C in tBuOH, bonded to 3 C and O; its sort is unchecked against measurements", "r²SCAN": 287.41, "RPBE": 287.3, "PBEsol": 287.35}], "agreement": {"margin": 0.1, "all methods": {"on_each_member's_sign": {"agree": 2, "disagree": 0}, "on_each_pair's_order": {"agree": 1, "disagree": 0}}, "RPBE against r²SCAN": {"on_each_member's_sign": {"agree": 2, "disagree": 0}, "on_each_pair's_order": {"agree": 1, "disagree": 0}, "mean_difference": -0.09, "mean_absolute_difference_as_percent_of_the_mean_size": 0.0, "mean_absolute_difference_in_changes_between_members_as_percent_of_their_mean_size": 9.1}, "PBEsol against r²SCAN": {"on_each_member's_sign": {"agree": 2, "disagree": 0}, "on_each_pair's_order": {"agree": 1, "disagree": 0}, "mean_difference": -0.025, "mean_absolute_difference_as_percent_of_the_mean_size": 0.0, "mean_absolute_difference_in_changes_between_members_as_percent_of_their_mean_size": 15.9}}}, {"quantity": "shift from free tBuOH's C bonded to O and 3 C, in eV", "methods_and_checks": ["Plane-wave PAW DFT in VASP 6.6.1, as the difference of total energies with and without a core hole, corrected on a surface for the hole's periodic images. Each functional takes the same structure, which r²SCAN+rVV10 in our DFT code relaxed, mostly from a learned potential's proposal. Each element's binding energies are tied to one measured line, so the functionals' agreement on their size shows little, and it's their changes between members that test them. The runs have a frozen core, and on our test molecules r²SCAN's 2p shifts of Al, Si, P and S were on average 6 to 7% larger than all-electron PySCF's, by up to 0.6 eV, and some metals' were off by as large a share or more. A small shift whose initial- and final-state parts nearly cancel can be off by a larger one. A member with unlike atoms of an element gives the sort that its note names. Unless the quantity names an element, that atom can be of another element from one member to the next, as the one that binds comes first. Outside metals each face has its own zero, its vacuum level, so a change of binding energy between faces includes that of their potentials, and spectra wouldn't show it as it stands. Members can differ in their site and coverage, and their own records have the known errors."], "members": [{"member": "bare CoSi₂(111), ending in a Si–Co–Si trilayer", "note": "1s of C in tBuOH, bonded to 3 C and O; counted from free tBuOH's C bonded to O and 3 C; its sort is unchecked against measurements", "r²SCAN": 0.06, "RPBE": -0.17, "PBEsol": -0.13}, {"member": "bare NiSi(010), in the setting Pnma, whose b is the shortest axis", "note": "1s of C in tBuOH, bonded to 3 C and O; counted from free tBuOH's C bonded to O and 3 C; its sort is unchecked against measurements", "r²SCAN": -0.07, "RPBE": -0.29, "PBEsol": -0.23}], "agreement": {"margin": 0.1, "all methods": {"on_each_member's_sign": {"agree": 0, "disagree": 0, "too_close_to_tell": 2}, "on_each_pair's_order": {"agree": 0, "disagree": 0, "too_close_to_tell": 1}}, "RPBE against r²SCAN": {"on_each_member's_sign": {"agree": 0, "disagree": 0, "too_close_to_tell": 2}, "on_each_pair's_order": {"agree": 1, "disagree": 0}, "mean_difference": -0.225, "mean_absolute_difference_as_percent_of_the_mean_size": null, "mean_absolute_difference_in_changes_between_members_as_percent_of_their_mean_size": 7.7}, "PBEsol against r²SCAN": {"on_each_member's_sign": {"agree": 0, "disagree": 0, "too_close_to_tell": 2}, "on_each_pair's_order": {"agree": 0, "disagree": 0, "too_close_to_tell": 1}, "mean_difference": -0.175, "mean_absolute_difference_as_percent_of_the_mean_size": null, "mean_absolute_difference_in_changes_between_members_as_percent_of_their_mean_size": 23.1}}}, {"quantity": "shift from free tBuOH's C bonded to 3 H and C, in eV", "methods_and_checks": ["Plane-wave PAW DFT in VASP 6.6.1, as the difference of total energies with and without a core hole, corrected on a surface for the hole's periodic images. Each functional takes the same structure, which r²SCAN+rVV10 in our DFT code relaxed, mostly from a learned potential's proposal. Each element's binding energies are tied to one measured line, so the functionals' agreement on their size shows little, and it's their changes between members that test them. The runs have a frozen core, and on our test molecules r²SCAN's 2p shifts of Al, Si, P and S were on average 6 to 7% larger than all-electron PySCF's, by up to 0.6 eV, and some metals' were off by as large a share or more. A small shift whose initial- and final-state parts nearly cancel can be off by a larger one. A member with unlike atoms of an element gives the sort that its note names. Unless the quantity names an element, that atom can be of another element from one member to the next, as the one that binds comes first. Outside metals each face has its own zero, its vacuum level, so a change of binding energy between faces includes that of their potentials, and spectra wouldn't show it as it stands. Members can differ in their site and coverage, and their own records have the known errors."], "members": [{"member": "bare CoSi₂(111), ending in a Si–Co–Si trilayer", "note": "1s of C in tBuOH, bonded to 3 H and C; counted from free tBuOH's C bonded to 3 H and C; its own record has a doubt; its sort is unchecked against measurements. With a hole in every cell the work function is under 2 eV, so the species probably draws too many electrons.", "r²SCAN": -0.07, "RPBE": -0.2, "PBEsol": -0.2}, {"member": "bare NiSi(010), in the setting Pnma, whose b is the shortest axis", "note": "1s of C in tBuOH, bonded to 3 H and C; counted from free tBuOH's C bonded to 3 H and C; its own record has a doubt; its sort is unchecked against measurements. With a hole in every cell the work function is under 2 eV, so the species probably draws too many electrons.", "r²SCAN": -0.34, "RPBE": -0.47, "PBEsol": -0.45}], "agreement": {"margin": 0.1, "all methods": {"on_each_member's_sign": {"agree": 1, "disagree": 0, "too_close_to_tell": 1}, "on_each_pair's_order": {"agree": 1, "disagree": 0}}, "RPBE against r²SCAN": {"on_each_member's_sign": {"agree": 1, "disagree": 0, "too_close_to_tell": 1}, "on_each_pair's_order": {"agree": 1, "disagree": 0}, "mean_difference": -0.13, "mean_absolute_difference_as_percent_of_the_mean_size": 63.4, "mean_absolute_difference_in_changes_between_members_as_percent_of_their_mean_size": 0.0}, "PBEsol against r²SCAN": {"on_each_member's_sign": {"agree": 1, "disagree": 0, "too_close_to_tell": 1}, "on_each_pair's_order": {"agree": 1, "disagree": 0}, "mean_difference": -0.12, "mean_absolute_difference_as_percent_of_the_mean_size": 58.5, "mean_absolute_difference_in_changes_between_members_as_percent_of_their_mean_size": 7.4}}}, {"quantity": "shift from the substrate's own line, of a surface atom that the species has changed, in eV", "methods_and_checks": ["Plane-wave PAW DFT in VASP 6.6.1, as the difference of total energies with and without a core hole, corrected on a surface for the hole's periodic images. Each functional takes the same structure, which r²SCAN+rVV10 in our DFT code relaxed, mostly from a learned potential's proposal. Each element's binding energies are tied to one measured line, so the functionals' agreement on their size shows little, and it's their changes between members that test them. The runs have a frozen core, and on our test molecules r²SCAN's 2p shifts of Al, Si, P and S were on average 6 to 7% larger than all-electron PySCF's, by up to 0.6 eV, and some metals' were off by as large a share or more. A small shift whose initial- and final-state parts nearly cancel can be off by a larger one. A member with unlike atoms of an element gives the sort that its note names. Unless the quantity names an element, that atom can be of another element from one member to the next, as the one that binds comes first. Outside metals each face has its own zero, its vacuum level, so a change of binding energy between faces includes that of their potentials, and spectra wouldn't show it as it stands. Members can differ in their site and coverage, and their own records have the known errors."], "members": [{"member": "bare CoSi₂(111), ending in a Si–Co–Si trilayer", "note": "2p3/2 of surface Si bonded to 3 Co and 3 Si, and to O of the species; its sort is unchecked against measurements", "r²SCAN": 0.27, "RPBE": 0.23, "PBEsol": 0.24}, {"member": "bare NiSi(010), in the setting Pnma, whose b is the shortest axis", "note": "2p3/2 of surface Si bonded to 4 Ni and Si, and to O of the species; its sort is unchecked against measurements", "r²SCAN": 0.49, "RPBE": 0.43, "PBEsol": 0.44}], "agreement": {"margin": 0.1, "all methods": {"on_each_member's_sign": {"agree": 2, "disagree": 0}, "on_each_pair's_order": {"agree": 1, "disagree": 0}}, "RPBE against r²SCAN": {"on_each_member's_sign": {"agree": 2, "disagree": 0}, "on_each_pair's_order": {"agree": 1, "disagree": 0}, "mean_difference": -0.05, "mean_absolute_difference_as_percent_of_the_mean_size": 13.2, "mean_absolute_difference_in_changes_between_members_as_percent_of_their_mean_size": 9.1}, "PBEsol against r²SCAN": {"on_each_member's_sign": {"agree": 2, "disagree": 0}, "on_each_pair's_order": {"agree": 1, "disagree": 0}, "mean_difference": -0.04, "mean_absolute_difference_as_percent_of_the_mean_size": 10.5, "mean_absolute_difference_in_changes_between_members_as_percent_of_their_mean_size": 9.1}}}]}